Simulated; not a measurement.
{"material": "Nb(110) on Ti₂N(111) (anti-rutile structure)", "family": "metal films on conducting carbides and nitrides", "design": {"metal": "Nb(110)", "substrate": "Ti2N(111)"}, "interface": "Nb(110) on Ti₂N(111) (anti-rutile structure)", "metal_structure": "bcc", "model": "A clean film on a clean face, at 0 K. It is strained to a common cell with at least six of its atoms to a layer, and never to a smaller one or a multiple of that, even where the two lattices match, so it usually meets the face at many different sites. The work of adhesion is the work to part them, or twice the metal's surface energy if that is less. The contact angle follows from it by the Young–Dupré equation.", "method": "r²SCAN+rVV10 with PAW at 450 eV, in the DFT code. The learned potential PET-MAD searched for the face's reconstruction and the film's placing, and DFT relaxed the lowest that it found, with the ceramic's lower half held and the film's outer layers rigid. There is no dipole correction. Each material's crystal and surface energy, and an insulator's band edges, were calculated once beforehand, and aren't among this design's timed runs.", "check_against_measurements": {"summary": "The work of adhesion was compared with published wetting, mostly read at second hand (Samsonov 1980, Xiao 1996, Nicholas 1998, Frage 2002, and others). Nearly all is of liquid drops, whose works were divided by 0.78, the median ratio of the liquids' measured tensions to the calculated surface energies. Only six pairs on these crystals were scored, too few for a verdict. Changes between Ag, Cu, Co and Ni on TiN were 0.89 J/m² off, against 1.68 for predicting none. The one change of substrate was 2.7 J/m² off, against a single doubtful angle for Co on ZrN, so the least change is supported only for a change of metal. On TiN and TiC, Ag, Cu, Co and Sn came out 0.5 to 1.2 J/m² too high. Pairs that reacted in the laboratory or were disputed were left out, though some are allowed here, such as Co on TiC. The angle was not scored, and the height is unchecked. Those six are all on the rock salt structure. Two that were found later, Cu on Mo₂C and Ag on Ti₂SnC, were missed by 0.1 and 0.2 J/m². The second was calculated to wet fully, so its value is just twice silver's surface energy. The other structures are unchecked, as are films of Sb, Bi and compounds.", "properties": {"work of adhesion": {"bar": "missed, with an error in a change of 1.30 J/m² where at most 0.45 was allowed, on 4 independent changes where 8 were needed", "least_change_taken_as_resolved": "1.5 J/m²"}}}, "caution": "Some of these results are doubtful; see the notes after them.", "work_of_adhesion_J_per_m2": 3.69, "work_to_part_J_per_m2": 3.69, "work_to_part_before_sides_relax_J_per_m2": 4.92, "work_to_part_by_PET_MAD_J_per_m2": 3.3, "contact_angle_degrees": 61, "metal_surface_energy_J_per_m2": 2.48, "ceramic_surface_energy_mean_of_both_faces_J_per_m2": 2.54, "first_layer_above_highest_ceramic_atom_angstrom": 2.19, "first_layer_to_nearest_ceramic_atom": {"Nb–Ti": {"least_angstrom": 2.71, "mean_angstrom": 2.85}, "Nb–N": {"least_angstrom": 2.15, "mean_angstrom": 2.93}}, "in_the_top_angstrom_of_a_cell_of_the_bare_face": "2 N and 4 Ti", "area_angstrom2": 64.2, "film_principal_strains": [0.0644, -0.0182], "angle_as_laid_between_film_shortest_in_plane_bond_and_face_shortest_repeat_degrees": 28.5, "k_mesh": [5, 3, 1], "crystals": ["Ti₂N is indexed in P42/mnm, with a = 4.925 Å, c = 3.019 Å, as DFT relaxed it. It started from the Crystallography Open Database's entry 1100031, which PET-MAD relaxed first."], "structure_relaxed_by_PET_MAD": {"cell_angstrom": [[5.776, 0.0, 0.0], [-2.622, 11.114, 0.0], [0.0, 0.0, 27.454]], "elements": ["Ti", "Ti", "Ti", "Ti", "Ti", "Ti", "N", "N", "Ti", "Ti", "N", "N", "Ti", "Ti", "N", "N", "Ti", "Ti", "Ti", "Ti", "Ti", "Ti", "N", "N", "Ti", "Ti", "Ti", "Ti", "Ti", "Ti", "N", "N", "Ti", "Ti", "N", "N", "Ti", "Ti", "Ti", "Ti", "Ti", "Ti", "N", "N", "Ti", "Ti", "N", "N", "Nb", "Nb", "Nb", "Nb", "Nb", "Nb", "Nb", "Nb", "Nb", "Nb", "Nb", "Nb", "Nb", "Nb", "Nb", "Nb", "Nb", "Nb", "Nb", "Nb", "Nb", "Nb", "Nb", "Nb", "Nb", "Nb", "Nb", "Nb", "Nb", "Nb", "Nb", "Nb"], "positions_angstrom": [[2.951, 2.21, 5.558], [-1.248, 7.767, 5.558], [0.097, 2.614, 5.78], [1.674, 8.171, 5.78], [4.093, 4.924, 5.756], [-0.106, 10.481, 5.756], [1.325, 1.003, 5.5], [2.902, 6.56, 5.5], [1.266, 5.348, 5.914], [2.843, 10.905, 5.914], [4.2, 3.179, 6.795], [0.001, 8.736, 6.795], [1.386, 1.049, 7.736], [2.963, 6.606, 7.736], [1.295, 5.35, 7.95], [2.872, 10.907, 7.95], [4.272, 1.461, 7.94], [0.072, 7.018, 7.94], [2.548, 3.717, 7.915], [-1.65, 9.274, 7.915], [-0.356, 4.132, 8.15], [1.222, 9.689, 8.15], [2.622, 1.981, 9.091], [-1.577, 7.538, 9.091], [1.422, 5.352, 10.004], [2.998, 10.916, 10.0], [2.765, 0.35, 10.385], [4.338, 5.904, 10.392], [0.908, 2.511, 10.129], [2.486, 8.064, 10.13], [-0.264, 4.19, 10.272], [1.315, 9.747, 10.26], [3.788, 3.062, 10.427], [-0.411, 8.615, 10.421], [0.89, 0.899, 11.327], [2.465, 6.449, 11.332], [-0.121, 4.12, 12.382], [1.465, 9.672, 12.351], [2.841, 4.826, 12.552], [-1.361, 10.383, 12.52], [4.934, 1.306, 12.436], [0.72, 6.864, 12.413], [3.882, 3.065, 12.564], [-0.32, 8.622, 12.547], [2.121, 2.016, 12.599], [3.681, 7.573, 12.614], [-1.066, 5.836, 12.597], [3.136, 0.277, 12.575], [6.874, 3.083, 14.907], [8.867, 0.244, 14.731], [4.592, 5.873, 14.796], [9.816, 3.038, 14.777], [2.696, 8.625, 14.926], [7.518, 5.865, 14.903], [3.304, 11.444, 14.922], [5.561, 8.641, 14.714], [6.172, 2.334, 17.341], [3.635, 1.105, 17.312], [5.648, 5.076, 17.28], [2.96, 3.875, 17.272], [4.954, 7.851, 17.316], [2.418, 6.614, 17.338], [4.353, 10.625, 17.262], [1.649, 9.445, 17.245], [4.626, 3.085, 19.624], [7.842, 1.696, 19.624], [3.971, 5.864, 19.624], [7.187, 4.474, 19.624], [3.316, 8.642, 19.624], [6.531, 7.253, 19.624], [2.66, 11.42, 19.624], [5.876, 10.031, 19.624], [6.234, 2.39, 21.954], [3.674, 1.001, 21.954], [5.579, 5.169, 21.954], [3.018, 3.78, 21.954], [4.923, 7.947, 21.954], [2.363, 6.558, 21.954], [4.268, 10.726, 21.954], [1.708, 9.337, 21.954]]}, "structure_relaxed_by_DFT": {"cell_angstrom": [[5.776, 0.0, 0.0], [-2.622, 11.114, 0.0], [0.0, 0.0, 27.454]], "elements": ["Ti", "Ti", "Ti", "Ti", "Ti", "Ti", "N", "N", "Ti", "Ti", "N", "N", "Ti", "Ti", "N", "N", "Ti", "Ti", "Ti", "Ti", "Ti", "Ti", "N", "N", "Ti", "Ti", "Ti", "Ti", "Ti", "Ti", "N", "N", "Ti", "Ti", "N", "N", "Ti", "Ti", "Ti", "Ti", "Ti", "Ti", "N", "N", "Ti", "Ti", "N", "N", "Nb", "Nb", "Nb", "Nb", "Nb", "Nb", "Nb", "Nb", "Nb", "Nb", "Nb", "Nb", "Nb", "Nb", "Nb", "Nb", "Nb", "Nb", "Nb", "Nb", "Nb", "Nb", "Nb", "Nb", "Nb", "Nb", "Nb", "Nb", "Nb", "Nb", "Nb", "Nb"], "positions_angstrom": [[2.951, 2.21, 5.558], [-1.248, 7.767, 5.558], [0.097, 2.614, 5.78], [1.674, 8.171, 5.78], [4.093, 4.924, 5.756], [-0.106, 10.481, 5.756], [1.325, 1.003, 5.5], [2.902, 6.56, 5.5], [1.266, 5.348, 5.914], [2.843, 10.905, 5.914], [4.2, 3.179, 6.795], [0.001, 8.736, 6.795], [1.386, 1.049, 7.736], [2.963, 6.606, 7.736], [1.295, 5.35, 7.95], [2.872, 10.907, 7.95], [4.272, 1.461, 7.94], [0.072, 7.018, 7.94], [2.548, 3.717, 7.915], [-1.65, 9.274, 7.915], [-0.356, 4.132, 8.15], [1.222, 9.689, 8.15], [2.622, 1.981, 9.091], [-1.577, 7.538, 9.091], [1.41, 5.352, 10.009], [2.991, 10.911, 10.01], [2.748, 0.326, 10.355], [4.318, 5.881, 10.361], [0.922, 2.504, 10.144], [2.491, 8.052, 10.135], [-0.266, 4.183, 10.256], [1.312, 9.737, 10.247], [3.815, 3.028, 10.408], [-0.391, 8.584, 10.4], [0.922, 0.873, 11.326], [2.484, 6.424, 11.328], [-0.131, 4.107, 12.367], [1.447, 9.648, 12.344], [2.838, 4.78, 12.539], [-1.366, 10.348, 12.525], [4.97, 1.283, 12.438], [0.726, 6.844, 12.419], [3.894, 3.027, 12.528], [-0.327, 8.59, 12.501], [2.127, 1.981, 12.615], [3.665, 7.544, 12.616], [-1.076, 5.816, 12.572], [3.148, 0.257, 12.548], [6.876, 3.066, 14.886], [8.9, 0.21, 14.696], [4.576, 5.836, 14.751], [9.825, 3.01, 14.736], [2.636, 8.578, 14.901], [7.493, 5.808, 14.882], [3.346, 11.384, 14.923], [5.506, 8.644, 14.691], [6.235, 2.064, 17.251], [3.463, 1.249, 17.233], [5.657, 4.822, 17.222], [2.898, 3.984, 17.215], [5.082, 7.564, 17.222], [2.312, 6.749, 17.269], [4.384, 10.295, 17.218], [1.563, 9.622, 17.195], [4.605, 3.018, 19.538], [7.821, 1.629, 19.538], [3.95, 5.796, 19.538], [7.166, 4.407, 19.538], [3.295, 8.575, 19.538], [6.51, 7.186, 19.538], [2.639, 11.353, 19.538], [5.855, 9.964, 19.538], [6.213, 2.324, 21.868], [3.653, 0.934, 21.868], [5.558, 5.102, 21.868], [2.997, 3.713, 21.868], [4.902, 7.88, 21.868], [2.342, 6.491, 21.868], [4.247, 10.659, 21.868], [1.687, 9.27, 21.868]]}, "notes_on_the_results": {"warnings": ["The first layer's atoms have moved sideways against one another by 1.3 Å in rms, so that layer has turned or rearranged under the rest of the film, and the results are for that structure. In PET-MAD this placing takes 3.30 J/m² to part, against a median of 3.25 for all 16.", "Relaxed from where they part, the two sides would give 4.16 J/m². The work to part is less, since a side lies lower when it's relaxed as it was first made."]}, "run_times": ["search of a film's placings with PET-MAD (80 atoms): 98 s on 16 vCPUs (AMD EPYC).", "r²SCAN+rVV10 relaxation of a slab, 5 runs (32 to 80 atoms): 59 to 340 s each on 16 vCPUs (AMD EPYC)."]}